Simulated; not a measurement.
{"formula": "Zr2CoPdZn", "space_group": "P2_1/m", "property": "relaxed structure and formation energy", "method": {"name": "r²SCAN", "program": "dft", "known_error": "On magnetic metals in our tests, it missed measured formation enthalpies by 0.08 eV per atom and volumes by 2% on average. Its competing phases and elements may have used any of our builds. Put on one zero, their energies agreed within 0.13 meV per atom in nine of ten, but about one magnetic run in fifty ended in another state."}, "notes": ["A learned potential took the relaxation's first steps, and DFT finished it. No distortion of lower symmetry was looked for, except any that an order of spins or orbitals brings, so the crystal may be unstable against one.", "The hull is built from a list of measured and predicted phases of these elements, in the same method. Most of those were relaxed by a learned potential and then loosely by DFT, which in a few left the potential's cell as it was.", "In our tests the cohesive energies of 22 transition metals missed by 0.4 eV per atom on average, and a compound carries its elements' errors in proportion.", "The states at the Fermi level are averaged over about 0.1 eV.", "A label such as Zr1 counts that element's sites, in the structure's order.", "Our list of phases has no other structure of this formula, so none was compared.", "r²SCAN puts the magnetic metals Cr, Fe and Co too low in energy beside many of their compounds, so one that has been made can seem unstable, most of all where that element is among its competing phases. In our tests, the formation energies of CoSb, Co₂P, Zr₂Co, HfCo₂, FeGe, FeSi and Cr₃Si lay about 0.1 to 0.2 eV per atom above measured ones, but those of Pt's alloys with Cr or Fe (CrPt₃, FePt, FePt₃ and Fe₃Pt) lay about as far below."], "caution": "Some of these results are doubtful; see the notes after them.", "structure": {"cell": {"a": 6.301, "b": 4.021, "c": 7.112, "beta": 109.89}, "sites": [["Zr", "2e", 0.0291, 0.25, 0.2156], ["Zr", "2e", 0.6432, 0.25, 0.388], ["Co", "2e", 0.091, 0.25, 0.6049], ["Pd", "2e", 0.6799, 0.25, 0.8036], ["Zn", "2e", 0.3459, 0.25, 0.949]], "relaxed_in": "r²SCAN", "before_relaxation": {"source": "a calculated one from the Alexandria database", "space_group": "P2_1/m", "cell": {"a": 6.321, "b": 4.076, "c": 7.156, "beta": 110.05}, "sites": [["Zr", "2e", 0.0289, 0.25, 0.2134], ["Zr", "2e", 0.6428, 0.25, 0.3898], ["Co", "2e", 0.0876, 0.25, 0.6034], ["Pd", "2e", 0.6776, 0.25, 0.8014], ["Zn", "2e", 0.3438, 0.25, 0.9502]]}}, "values": {"formation_energy_eV_per_atom": -0.418, "energy_above_hull_meV_per_atom": 69, "cohesive_energy_eV_per_atom": 4.75, "band_gap_eV": 0.0, "states_at_fermi_level_per_eV_per_atom": 0.56, "unenhanced_sommerfeld_coefficient_mJ_per_K2_per_mol_of_atoms": 1.32, "density_g_per_cm3": 8.1, "volume_Å3_per_atom": 16.94, "magnetic_order": "antiferromagnetic", "kind_of_order_is_decided_in_this_method": false, "net_moment_μB_per_formula_unit": 0.0, "dimensions_of_bonding": 3, "is_polar": false, "nearest_neighbours_Å": {"Co–Zn": 2.43, "Zr–Co": 2.61, "Pd–Zn": 2.64}, "neighbours": {"Zr1": "3 Co (2 at 2.63 and 1 at 2.66 Å), 3 Pd (2 at 2.76 and 1 at 3.01 Å), 3 Zn (2 at 3.02 and 1 at 3.19 Å) and 6 Zr (1 at 3.07 and 5 at 3.51 to 3.64 Å)", "Zr2": "3 Co (2 at 2.61 and 1 at 2.72 Å), 3 Pd (2 at 2.86 and 1 at 2.89 Å), 3 Zn (1 at 3.05 and 2 at 3.15 Å) and 6 Zr at 3.07 to 3.64 Å", "Co": "1 Zn at 2.43 Å, 2 Co at 2.53 Å and 6 Zr at 2.61 to 2.72 Å", "Pd": "3 Zn (1 at 2.64 and 2 at 2.71 Å) and 6 Zr at 2.76 to 3.01 Å", "Zn": "1 Co at 2.43 Å, 3 Pd (1 at 2.64 and 2 at 2.71 Å), 2 Zn at 2.72 Å and 6 Zr at 3.02 to 3.19 Å [distorted cuboctahedron]"}, "shortest_distances_of_other_pairs_Å": {"Co–Pd": 3.35}, "lowest_mixture_of_other_formulas": [{"formula": "ZrPdZn", "space_group": "P-62m", "share_of_atoms": 0.6, "formation_energy_eV_per_atom": -0.6, "structure_is_from": "our own calculations"}, {"formula": "ZrCo", "space_group": "Pm-3m", "share_of_atoms": 0.4, "formation_energy_eV_per_atom": -0.318, "structure_is_from": "the Materials Project"}], "energy_above_that_mixture_meV_per_atom": 69}, "notes_on_the_results": {"notes": ["The formation energy is relative to ω-Zr (lower in r²SCAN than its usual form), ferromagnetic fcc Co (lower in r²SCAN than its usual form), fcc Pd (ferromagnetic in r²SCAN, unlike the real metal; the moments lower that metal by about 10 meV per Pd atom) and hcp Zn.", "The magnetic order is undecided, since the lowest states are too close to rank with confidence. DFT often gives a metal weak moments that the real one lacks, so this one's may not be real."]}, "run_times": {"relaxation_and_ground_state": ["The learned potential PET-OMat, first guess at the structure, which DFT may not use (10 atoms): 6 s on 4 vCPUs (Intel Xeon).", "r²SCAN single point, 9 runs (10 atoms): from 12 s (200 k-points, light settings) to 21 s (54 k-points, spin-polarised) on 4 vCPUs (AMD EPYC), summing to 2.4 min.", "r²SCAN single point, 15 runs: from 12 s (10 atoms, 504 k-points) to 1.7 min (20 atoms, 280 k-points, spin-polarised) on 16 vCPUs (AMD EPYC), summing to 8.8 min.", "r²SCAN relaxation, 2 runs (10 atoms, 240 k-points): 11 s (2 steps) and 19 s (7 steps) on 16 vCPUs (AMD EPYC).", "r²SCAN single point with band energies (20 atoms, 280 k-points, bands at 204 k-points, spin-polarised): 2.0 min on 16 vCPUs (AMD EPYC).", "Together these used 3.2 vCPU-hours."]}}